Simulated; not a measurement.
{"formula": "AgPbAsS3", "space_group": "P2_1/c", "property": "point defect", "of": {"defect": "S vacancy", "site": ["S", "4e", 0.2794, 0.0497, 0.1636]}, "method": {"name": "DD-RSH-CAM supercell at one k-point, with the atoms held where r²SCAN left them after a search in PBEsol, and corrected for its size", "program": "VASP 6.6.1, with our DFT code for the band gap and the permittivities, and pydefect 0.10.1 for the correction", "known_error": "Seven anion vacancies' levels were 0.2 eV from measured ones on average."}, "notes": ["The remaining notes are on the crystal's structure and ground state.", "r²SCAN puts Cu's and Ag's filled d levels too high, so such a compound's gap is typically 0.6 to 1.1 eV too narrow, and can close.", "With spin–orbit coupling a gap in r²SCAN is usually too narrow, so it needn't be nearer the real one than the gap without."], "caution": "Some of these results are doubtful; see the notes after them.", "structure": {"cell": {"a": 6.045, "b": 12.667, "c": 7.417, "beta": 90.12}, "sites": [["Ag", "4e", 0.1931, 0.2367, 0.3909], ["Pb", "4e", 0.2581, 0.5877, 0.3393], ["As", "4e", 0.2729, 0.5937, 0.8488], ["S", "4e", 0.0958, 0.1277, 0.6556], ["S", "4e", 0.2794, 0.0497, 0.1636], ["S", "4e", 0.381, 0.7159, 0.6434]], "relaxed_in": "r²SCAN", "starting_structure": "a measured one from the Crystallography Open Database"}, "values": {"host_band_gap_eV": 2.24}, "ground_state": {"method": "r²SCAN", "program": "our DFT code", "energy_above_hull_meV_per_atom": 0, "magnetic_order": "none"}, "notes_on_the_results": {"notes": ["Charges from +2 to −2 were calculated, in a supercell of 48 atoms whose images lie 9.6 Å apart. There, at one mean-value k-point, away from Γ, VASP relaxed eleven defect structures with PBEsol, and then, with r²SCAN, the best at each charge that the defect held. A relaxation stops, often at its first step in the second functional, once it is predicted to gain under 4 meV more in the first or 8 meV in the second, and that gain is counted. One that runs out of steps may have up to 50 meV left. The size correction (after Kumagai and Oba) uses a static permittivity of 19 to 32 by axis. Of three sites it is on the one that is lowest at a charge of +2, by 0.34 and 0.42 eV in PBEsol. Its other charges were started only there, and on another site its levels may differ.", "VASP then ran DD-RSH-CAM on five of the defect's structures and on the perfect cell, with the atoms held. Those are the states that were stable in r²SCAN or might become so, and the hybrid hasn't tested any other charge. The valence-band top is the perfect cell's highest level, moved by r²SCAN's step from its k-point to the true top, and the gap of 2.2 eV is DD-RSH-CAM's by our DFT code. These values leave out spin–orbit coupling, which narrows the ground state's gap by 0.20 eV. DD-RSH-CAM's share of exact exchange falls from 100% at short range to 12% at long range, which is the inverse of the crystal's electronic permittivity, and is half way between at 0.4 Å.", "The study in r²SCAN has these doubts. At a charge of −2, but for the move of the conduction-band bottom to HSE06's, electrons are bound hardly more deeply than in the perfect crystal, if at all, and may lie on the host. So that charge isn't counted. Whether a charge more negative than 0 is stable isn't known, since that turns on an energy that this method can't give. The hybrid ran only on its structures, so a level beside a charge of −2 isn't settled here either.", "As the Fermi level rises through the gap, the defect's charge seems to go from +2 to 0, then −2. (+2/0) lies 1.02 eV above the valence-band top and 1.22 eV below the conduction-band bottom. It takes more than one electron at once (negative U), and there the charge +1 lies 0.15 eV higher. (0/−2) isn't settled, and came out 1.91 eV above the valence-band top and 0.33 eV below the conduction-band bottom. It takes more than one electron at once (negative U), and there the charge −1 lies 0.19 eV higher.", "Counting from the valence-band top, the study from r²SCAN's energies, in HSE06's gap of 2.1 eV, has (+2/0) at 0.81 eV; (0/−2) at 1.70 eV. That puts (+2/0) 1.28 eV and (0/−2) 0.39 eV below HSE06's conduction-band bottom. Not all of that study's levels are settled.", "At a charge of +2, its nearest As (at first 2.28 Å away) moves about 0.6 Å outwards. At a charge of 0, its nearest As (at first 2.28 Å away) moves about 0.2 Å inwards. At a charge of −2, its nearest As (at first 2.28 Å away) moves about 0.5 Å inwards.", "The remaining notes are on the crystal's structure and ground state.", "The ground state's band edges weren't searched for again with spin–orbit coupling, so its gap with that may be too wide."]}, "run_times": {"this_property": ["Our DFT code, r²SCAN DFPT permittivity and Born charges with their ground state (24 atoms, 36 k-points, further k-points of its own for the field's response): 2.4 min on 16 vCPUs (Intel Xeon).", "Our DFT code, RPA@r²SCAN dielectric matrix at one q-point with its ground state (24 atoms, 2 k-points, 2,369 empty bands, 100 eV screening cutoff): 2.7 min on 16 vCPUs (Intel Xeon).", "Our DFT code, DD-RSH-CAM single point (24 atoms, 18 k-points): 3.1 min on 32 vCPUs (Intel Xeon).", "Our DFT code, DD-RSH-CAM's screened stand-in single point with band energies (24 atoms, 18 k-points, bands at 3 k-points): 3.2 min on 32 vCPUs (Intel Xeon).", "Our DFT code, r²SCAN single point (24 atoms, 18 k-points): 18 s on 4 vCPUs (Intel Xeon).", "Our DFT code, HSE06 single point with band energies (24 atoms, 18 k-points, bands at 3 k-points): 1.7 min on 32 vCPUs (Intel Xeon).", "Our DFT code, r²SCAN single point with band energies (24 atoms, 32 k-points, bands at 4 k-points): 9 s on 16 vCPUs (Intel Xeon).", "Our DFT code, r²SCAN DFPT Γ-point phonons, permittivity and Born charges with their ground state (24 atoms, 36 k-points, further k-points of its own for the field's response): 3.0 min on 16 vCPUs (Intel Xeon).", "pydefect, finite-size charge corrections, 18 runs: 2 to 3 s each on 4 vCPUs, summing to 38 s.", "Its runs, timed or not, include those on the perfect crystal, and the semilocal search for the defect's structures."]}}